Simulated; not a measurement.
{"subject": "Diffusion of Si along the (10-11)[1-210] symmetric tilt boundary of Ru (hcp)", "series": ["Solutes and the host's own atoms diffusing along the (10-11)[1-210] symmetric tilt boundary of Ru (hcp), in which the moving element changes", "Diffusion of Si along grain boundaries of Ru (hcp), in which the boundary changes", "Diffusion of Si along the (10-11)[1-210] symmetric tilt boundary of metals, in which the host changes"], "method": "Plane-wave PAW r²SCAN, at a cutoff of 450 eV, with no spin–orbit coupling, zero-point energy, tunnelling or entropy. The periodic cell has 140 sites and one defect, 8.3 Å from its images. Its size is fixed, as are the atoms at its second boundary, 14.4 Å away. The perfect crystal's cell has 96 sites, and meshes that are about as dense. A learned potential proposed the defect's forms and the hops between them, some of several atoms at once, within about 4.5 Å of the boundary. An optimiser of ours then relaxed on r²SCAN's forces the forms that might be lowest, and the forms and saddles of the lowest routes, aiming at 0.03 eV/Å, on 6 k-points and with a Gaussian smearing of 0.25 eV. Those runs had no spin. It passed by those of the host's hops that the potential, corrected by the case's DFT results, put about 0.3 eV or more under their route's top. Hops in which atoms pass from site to site in a ring round the cell were left out. Each relaxed hop was traced from end to end, in steps that move no atom by more than about 1 Å, so a short one may have no points but its ends and its top. No frequencies were calculated. Each energy is a single point on 29 k-points, with a search for lower electronic states, extrapolated from a smearing of 0.15 eV. There the program solves a few k-points and interpolates to the rest, and the search's trials take a coarser mesh. The other methods are such single points on r²SCAN's deciding structures, on 29 k-points, scaled to their own volume of Ru: PBEsol (360 eV, lengths × 0.9954) and RPBE (360 eV, lengths × 1.0116). Lengths, charges and moments are r²SCAN's. A route is a chain of hops that carries Si on without end, at least partly along the named direction, and its migration barrier is its highest point over that defect's lowest form. A guest and its vacancy or extra atom travel together, within about half the cell's width, so routes on which they part are left out. Each activation energy counts from the lowest state in its own cell, so where the boundary binds the mover it can have a higher one than the crystal and still carry more. An activation energy adds the cost of forming that defect from the lowest state of Si in the same cell, with the host's atoms taken from or given to the perfect crystal.", "known_errors": "In random cases without a gap, a second search, twice as hard and on another potential, changed the easiest direction's value by 0.03 eV on average (2% of the mean value), and by over 0.1 eV in 4 of 32, and the other direction's by 0.02 eV on average (1% of the mean value), and by over 0.1 eV in 3 of 32. In tests, mostly of metals' grain boundaries, a new search in a cell of about twice the area changed the easiest direction's value by 0.15 eV on average (8% of the mean value), and by over 0.1 eV in 7 of 12, and the other direction's by 0.13 eV on average (6% of the mean value), and by over 0.1 eV in 3 of 11. One ordered boundary or interface at 0 K isn't a real one, which is more disordered and has many routes.", "lab_check": "This sort missed its lab check, of activation energies in metals. Differences between guests in one metal were off by 0.41 eV, or 148% of their measured size. Differences between metals' self-diffusion were off by 0.50 eV, or 54% of their measured size. Most guests' measurements are of the triple product, which includes segregation, and were compared with the route's top over the guest in the perfect crystal. The median of three of our higher-energy boundaries stood for a polycrystal. Each was taken in its easiest direction, though a real polycrystal needs the harder ones too.", "clean_boundary": {"method": "r²SCAN", "crystal": "hcp", "disorientation_deg": 57.59, "energy_J_m2": 0.591, "excess_volume_A": 0.06, "work_of_separation_J_m2": 5.73, "roomiest_hole_radius_A": 1.89, "roomiest_hole_radius_in_the_bulk_A": 1.89, "repeat_in_coincidence_cells": 1, "found_by": "A search of 1,969 trials on interatomic potentials, ranked by the learned PET-MAD, varied the grains' slide, the boundary's number of atoms and its repeat, at the crystal's composition. r²SCAN relaxed the lowest candidates, and this is the lowest of those that ended soundly, or the simplest that ties with it."}, "in_the_perfect_crystal": [{"defect": "Si on a site", "searched": {"PET-MAD": {"starts": 5, "forms": 1}, "r²SCAN": {"forms": 1}}, "forms": [{"form": "A", "Si": {"neighbours_A": {"Ru": [2.64, 2.64, 2.64, 2.64, 2.64, 2.64, 2.71, 2.71, 2.71, 2.71, 2.71, 2.72]}, "next_atom_beyond_those_A": 3.78, "Voronoi_volume_A3": 13.5, "from_the_nearest_Ru_site_A": 0.0, "Bader_charge_e": 0.35}, "over_the_lowest_form_eV": {"r²SCAN": 0.0}}], "lowest_form_over_the_lowest_state_of_Si_here_eV": {"r²SCAN": 0.0, "PBEsol": 0.0, "RPBE": 0.0}}, {"defect": "Si in place of Ru, with one Ru vacancy", "searched": {"PET-MAD": {"starts": 40, "forms": 11, "paths": 30}, "r²SCAN": {"forms": 4, "paths": 2, "further_tops_looked_at": 1}}, "forms": [{"form": "A", "Si": {"neighbours_A": {"Ru": [2.61, 2.61, 2.66, 2.66, 2.66, 2.66, 2.66, 2.7, 2.7, 2.73, 2.73]}, "next_atom_beyond_those_A": 3.77, "Voronoi_volume_A3": 14.5, "from_the_nearest_Ru_site_A": 0.02, "Bader_charge_e": 0.31}, "emptiest_Ru_site_before_it_was_emptied": {"neighbours_A": {"Ru": [2.64, 2.64, 2.64, 2.64, 2.64, 2.64, 2.7, 2.7, 2.7, 2.7, 2.7, 2.7]}, "next_atom_beyond_those_A": 3.78, "Voronoi_volume_A3": 13.5}, "nearest_atom_to_that_site_now_A": 2.6, "Si_to_that_A": 2.62, "over_the_lowest_form_eV": {"r²SCAN": 0.0}}, {"form": "B", "Si": {"neighbours_A": {"Ru": [2.63, 2.63, 2.63, 2.63, 2.64, 2.64, 2.66, 2.68, 2.73, 2.74, 2.75]}, "next_atom_beyond_those_A": 3.75, "Voronoi_volume_A3": 14.5, "from_the_nearest_Ru_site_A": 0.04, "Bader_charge_e": 0.3}, "emptiest_Ru_site_before_it_was_emptied": {"neighbours_A": {"Ru": [2.64, 2.64, 2.64, 2.64, 2.64, 2.64, 2.7, 2.7, 2.7, 2.7, 2.7, 2.7]}, "next_atom_beyond_those_A": 3.78, "Voronoi_volume_A3": 13.5}, "nearest_atom_to_that_site_now_A": 2.61, "Si_to_that_A": 2.71, "over_the_lowest_form_eV": {"r²SCAN": 0.09}}], "lowest_form_over_the_lowest_state_of_Si_here_eV": {"r²SCAN": 2.53, "PBEsol": 2.74, "RPBE": 2.38}, "main_hops": [{"hop": 1, "between_forms": ["A", "A"], "atoms_that_move_A": [["Si", 2.6]], "Si_at_the_top": {"neighbours_A": {"Ru": [2.37, 2.37, 2.37, 2.37]}, "next_atom_beyond_those_A": 2.99, "Voronoi_volume_A3": 16.8, "Bader_charge_e": 0.76}, "top_over_its_two_ends_eV": {"r²SCAN": [0.66, 0.66]}, "top_over_the_lowest_form_eV": {"r²SCAN": 0.66}}, {"hop": 2, "between_forms": ["A", "B"], "atoms_that_move_A": [["Ru", 2.58]], "Ru_at_the_top": {"neighbours_A": {"Si": [2.35], "Ru": [2.42, 2.5, 2.63, 2.79, 2.83]}, "next_atom_beyond_those_A": 3.06, "Voronoi_volume_A3": 17.2, "Bader_charge_e": -0.17}, "top_over_its_two_ends_eV": {"r²SCAN": [1.79, 1.7]}, "top_over_the_lowest_form_eV": {"r²SCAN": 1.79}}], "lowest_route_in_any_direction": {"hops_in_a_repeat": 6, "repeat_A": 4.26, "highest_hop": 2, "migration_barrier_eV": {"r²SCAN": 1.79, "PBEsol": 1.88, "RPBE": 1.64}}}, {"defect": "Si as an interstitial, or on a site beside an interstitial Ru atom", "not_calculated": "The learned potential put this defect's forms, and any routes that it found, over 1 eV above another's."}], "at_the_boundary": [{"defect": "Si on a site", "searched": {"PET-MAD": {"starts": 22, "forms": 6}, "r²SCAN": {"forms": 1}}, "forms": [{"form": "A", "Si": {"height_A": 0.0, "neighbours_A": {"Ru": [2.5, 2.5, 2.6, 2.6, 2.6, 2.6, 2.6, 2.64, 2.65, 2.7, 2.7]}, "next_atom_beyond_those_A": 3.71, "Voronoi_volume_A3": 12.9, "from_the_nearest_Ru_site_A": 0.08, "Bader_charge_e": 0.4}, "over_the_lowest_form_eV": {"r²SCAN": 0.0}}], "lowest_form_over_the_lowest_state_of_Si_here_eV": {"r²SCAN": 0.0, "PBEsol": 0.0, "RPBE": 0.0}}, {"defect": "Si in place of Ru, with one Ru vacancy", "searched": {"PET-MAD": {"starts": 134, "forms": 106, "paths": 308}, "r²SCAN": {"forms": 9, "paths": 7, "further_tops_looked_at": 1}}, "forms": [{"form": "A", "Si": {"height_A": 0.0, "neighbours_A": {"Ru": [2.46, 2.46, 2.58, 2.59, 2.59, 2.6, 2.6, 2.65, 2.67, 2.67]}, "next_atom_beyond_those_A": 3.66, "Voronoi_volume_A3": 13.6, "from_the_nearest_Ru_site_A": 0.06, "Bader_charge_e": 0.39}, "emptiest_Ru_site_before_it_was_emptied": {"height_A": 0.0, "neighbours_A": {"Ru": [2.53, 2.53, 2.61, 2.61, 2.61, 2.61, 2.62, 2.62, 2.62, 2.7, 2.7]}, "next_atom_beyond_those_A": 3.7, "Voronoi_volume_A3": 13.0}, "nearest_atom_to_that_site_now_A": 2.41, "Si_to_that_A": 2.73, "over_the_lowest_form_eV": {"r²SCAN": 0.0}}, {"form": "B", "Si": {"height_A": 0.03, "neighbours_A": {"Ru": [2.49, 2.53, 2.53, 2.58, 2.59, 2.61, 2.62, 2.67, 2.67, 2.69]}, "next_atom_beyond_those_A": 3.71, "Voronoi_volume_A3": 13.9, "from_the_nearest_Ru_site_A": 0.11, "Bader_charge_e": 0.37}, "emptiest_Ru_site_before_it_was_emptied": {"height_A": 1.88, "neighbours_A": {"Ru": [2.61, 2.61, 2.61, 2.67, 2.68, 2.68, 2.7, 2.7, 2.72, 2.72, 2.72, 2.72]}, "next_atom_beyond_those_A": 3.76, "Voronoi_volume_A3": 13.6}, "nearest_atom_to_that_site_now_A": 2.48, "Si_to_that_A": 2.54, "over_the_lowest_form_eV": {"r²SCAN": 0.55}}, {"form": "C", "Si": {"height_A": 1.88, "neighbours_A": {"Ru": [2.55, 2.57, 2.61, 2.65, 2.65, 2.68, 2.68, 2.73, 2.74, 2.78, 2.78]}, "next_atom_beyond_those_A": 3.66, "Voronoi_volume_A3": 14.4, "from_the_nearest_Ru_site_A": 0.11, "Bader_charge_e": 0.31}, "emptiest_Ru_site_before_it_was_emptied": {"height_A": 0.0, "neighbours_A": {"Ru": [2.53, 2.53, 2.61, 2.61, 2.61, 2.61, 2.62, 2.62, 2.62, 2.7, 2.7]}, "next_atom_beyond_those_A": 3.7, "Voronoi_volume_A3": 13.0}, "nearest_atom_to_that_site_now_A": 2.4, "Si_to_that_A": 2.6, "over_the_lowest_form_eV": {"r²SCAN": 0.57}}, {"form": "D", "Si": {"height_A": 0.0, "neighbours_A": {"Ru": [2.48, 2.5, 2.58, 2.59, 2.6, 2.62, 2.63, 2.63, 2.65, 2.7, 2.7]}, "next_atom_beyond_those_A": 3.7, "Voronoi_volume_A3": 12.9, "from_the_nearest_Ru_site_A": 0.06, "Bader_charge_e": 0.41}, "emptiest_Ru_site_before_it_was_emptied": {"height_A": 2.28, "neighbours_A": {"Ru": [2.53, 2.61, 2.63, 2.63, 2.68, 2.68, 2.68, 2.68, 2.7, 2.7, 2.89, 2.89]}, "next_atom_beyond_those_A": 3.7, "Voronoi_volume_A3": 13.7}, "nearest_atom_to_that_site_now_A": 2.39, "Si_to_that_A": 4.56, "over_the_lowest_form_eV": {"r²SCAN": 0.59}}, {"form": "E", "Si": {"height_A": 1.94, "neighbours_A": {"Ru": [2.53, 2.59, 2.61, 2.64, 2.64, 2.65, 2.67, 2.73, 2.76, 2.76, 2.77]}, "next_atom_beyond_those_A": 3.71, "Voronoi_volume_A3": 14.5, "from_the_nearest_Ru_site_A": 0.1, "Bader_charge_e": 0.33}, "emptiest_Ru_site_before_it_was_emptied": {"height_A": 0.0, "neighbours_A": {"Ru": [2.62, 2.62, 2.62, 2.7, 2.7, 2.72, 2.72, 2.72, 2.72, 2.89, 2.89, 2.89, 2.89]}, "next_atom_beyond_those_A": 3.77, "Voronoi_volume_A3": 14.1}, "nearest_atom_to_that_site_now_A": 2.54, "Si_to_that_A": 2.71, "over_the_lowest_form_eV": {"r²SCAN": 1.4}}, {"form": "F", "Si": {"height_A": 0.01, "neighbours_A": {"Ru": [2.56, 2.58, 2.59, 2.69, 2.7, 2.71, 2.73, 2.74, 2.88, 2.89, 2.9, 2.93]}, "next_atom_beyond_those_A": 3.73, "Voronoi_volume_A3": 14.9, "from_the_nearest_Ru_site_A": 0.04, "Bader_charge_e": 0.29}, "emptiest_Ru_site_before_it_was_emptied": {"height_A": 1.88, "neighbours_A": {"Ru": [2.61, 2.61, 2.61, 2.67, 2.68, 2.68, 2.7, 2.7, 2.72, 2.72, 2.72, 2.72]}, "next_atom_beyond_those_A": 3.76, "Voronoi_volume_A3": 13.6}, "nearest_atom_to_that_site_now_A": 2.5, "Si_to_that_A": 2.76, "over_the_lowest_form_eV": {"r²SCAN": 1.48}}], "lowest_form_over_the_lowest_state_of_Si_here_eV": {"r²SCAN": 1.86, "PBEsol": 2.02, "RPBE": 1.76}, "main_hops": [{"hop": 1, "between_forms": ["B", "C"], "atoms_that_move_A": [["Si", 2.52]], "Si_at_the_top": {"height_A": 0.86, "neighbours_A": {"Ru": [2.28, 2.36, 2.4, 2.44]}, "next_atom_beyond_those_A": 2.82, "Voronoi_volume_A3": 16.3, "Bader_charge_e": 0.84}, "top_over_its_two_ends_eV": {"r²SCAN": [0.76, 0.74]}, "top_over_the_lowest_form_eV": {"r²SCAN": 1.31}}, {"hop": 2, "between_forms": ["E", "F"], "atoms_that_move_A": [["Si", 2.74]], "Si_at_the_top": {"height_A": 1.04, "neighbours_A": {"Ru": [2.34, 2.38, 2.4, 2.42]}, "next_atom_beyond_those_A": 2.87, "Voronoi_volume_A3": 17.0, "Bader_charge_e": 0.7}, "top_over_its_two_ends_eV": {"r²SCAN": [0.55, 0.46]}, "top_over_the_lowest_form_eV": {"r²SCAN": 1.95}}, {"hop": 3, "between_forms": ["B", "D"], "atoms_that_move_A": [["Ru", 2.53]], "Ru_at_the_top": {"height_A": 1.91, "neighbours_A": {"Ru": [2.49, 2.5, 2.55, 2.56]}, "next_atom_beyond_those_A": 2.83, "Voronoi_volume_A3": 17.1, "Bader_charge_e": 0.04}, "top_over_its_two_ends_eV": {"r²SCAN": [1.44, 1.4]}, "top_over_the_lowest_form_eV": {"r²SCAN": 1.99}}, {"hop": 4, "between_forms": ["E", "C"], "atoms_that_move_A": [["Ru", 2.58]], "Ru_at_the_top": {"height_A": 0.18, "neighbours_A": {"Si": [2.38], "Ru": [2.44, 2.52, 2.61, 2.71, 2.88, 2.98]}, "next_atom_beyond_those_A": 3.03, "Voronoi_volume_A3": 17.1, "Bader_charge_e": -0.14}, "top_over_its_two_ends_eV": {"r²SCAN": [1.17, 2.0]}, "top_over_the_lowest_form_eV": {"r²SCAN": 2.57}}], "lowest_route_along_[1-210]": {"hops_in_a_repeat": 6, "repeat_A": {"[1-210]": 2.7, "[10-1-2]": 0.0}, "highest_hop": 3, "migration_barrier_eV": {"r²SCAN": 1.99, "PBEsol": 2.05, "RPBE": 1.83}}, "lowest_route_along_[10-1-2]": {"hops_in_a_repeat": 9, "repeat_A": {"[1-210]": 1.35, "[10-1-2]": 4.86}, "highest_hop": 4, "migration_barrier_eV": {"r²SCAN": 2.57, "PBEsol": 2.66, "RPBE": 2.35}}}, {"defect": "Si as an interstitial, or on a site beside an interstitial Ru atom", "searched": {"PET-MAD": {"starts": 134, "forms": 30, "paths": 699}, "r²SCAN": {"forms": 8, "paths": 4, "further_tops_looked_at": 31}}, "forms": [{"form": "A", "Si": {"height_A": 1.26, "neighbours_A": {"Ru": [2.1, 2.23, 2.23, 2.29, 2.29]}, "next_atom_beyond_those_A": 2.8, "Voronoi_volume_A3": 11.4, "from_the_nearest_Ru_site_A": 1.26, "Bader_charge_e": 1.65}, "host_atoms_well_off_their_sites": 1, "over_the_lowest_form_eV": {"r²SCAN": 0.0}}, {"form": "B", "Si": {"height_A": 0.6, "neighbours_A": {"Ru": [2.12, 2.12, 2.16, 2.37, 2.59, 2.59, 2.62, 2.73]}, "next_atom_beyond_those_A": 3.19, "Voronoi_volume_A3": 11.6, "from_the_nearest_Ru_site_A": 1.52, "Bader_charge_e": 1.65}, "over_the_lowest_form_eV": {"r²SCAN": 1.29}}, {"form": "C", "Si": {"height_A": 2.25, "neighbours_A": {"Ru": [2.18, 2.25, 2.31, 2.44, 2.53, 2.56, 2.6]}, "next_atom_beyond_those_A": 2.83, "Voronoi_volume_A3": 12.1, "from_the_nearest_Ru_site_A": 0.71, "Bader_charge_e": 1.19}, "Ru_atom_farthest_off_a_site": {"height_A": 1.43, "neighbours_A": {"Si": [2.18], "Ru": [2.24, 2.25]}, "next_atom_beyond_those_A": 2.52, "Voronoi_volume_A3": 12.6, "from_the_nearest_Ru_site_A": 1.49}, "Si_to_that_A": 2.18, "host_atoms_well_off_their_sites": 1, "over_the_lowest_form_eV": {"r²SCAN": 1.62}}], "lowest_form_over_the_lowest_state_of_Si_here_eV": {"r²SCAN": 3.4, "PBEsol": 3.62, "RPBE": 3.14}, "main_hops": [{"hop": 1, "between_forms": ["A", "B"], "atoms_that_move_A": [["Si", 1.56]], "Si_at_the_top": {"height_A": 0.89, "neighbours_A": {"Ru": [2.08, 2.15, 2.21, 2.27]}, "next_atom_beyond_those_A": 2.52, "Voronoi_volume_A3": 11.7, "Bader_charge_e": 1.66}, "top_over_its_two_ends_eV": {"r²SCAN": [1.52, 0.23]}, "top_over_the_lowest_form_eV": {"r²SCAN": 1.52}}, {"hop": 2, "between_forms": ["A", "C"], "atoms_that_move_A": [["Si", 2.8], ["Ru", 1.65]], "Si_at_the_top": {"height_A": 2.06, "neighbours_A": {"Ru": [2.1, 2.12, 2.25, 2.42, 2.49, 2.51, 2.55]}, "next_atom_beyond_those_A": 2.82, "Voronoi_volume_A3": 11.3, "Bader_charge_e": 1.47}, "top_over_its_two_ends_eV": {"r²SCAN": [2.72, 1.1]}, "top_over_the_lowest_form_eV": {"r²SCAN": 2.72}}], "lowest_route_along_[1-210]": {"hops_in_a_repeat": 2, "repeat_A": {"[1-210]": 2.7, "[10-1-2]": 0.0}, "highest_hop": 1, "migration_barrier_eV": {"r²SCAN": 1.52, "PBEsol": 1.54, "RPBE": 1.4}}, "lowest_route_along_[10-1-2]": {"hops_in_a_repeat": 3, "repeat_A": {"[1-210]": 1.35, "[10-1-2]": 4.86}, "highest_hop": 2, "migration_barrier_eV": {"r²SCAN": 2.72, "PBEsol": 2.82, "RPBE": 2.53}}}], "result": {"in the perfect crystal": {"carried_in_r²SCAN_by": "Si in place of Ru, with one Ru vacancy", "activation_energy_eV": {"r²SCAN": 4.32, "PBEsol": 4.62, "RPBE": 4.01}}, "along [1-210]": {"carried_in_r²SCAN_by": "Si in place of Ru, with one Ru vacancy", "activation_energy_eV": {"r²SCAN": 3.85, "PBEsol": 4.07, "RPBE": 3.59}}, "along [10-1-2]": {"carried_in_r²SCAN_by": "Si in place of Ru, with one Ru vacancy", "activation_energy_eV": {"r²SCAN": 4.43, "PBEsol": 4.68, "RPBE": 4.11}}, "segregation_energy_eV_negative_if_bound": {"r²SCAN": -0.84, "PBEsol": -0.84, "RPBE": -0.78}, "easiest_top_over_the_lowest_state_in_the_perfect_crystal_eV": {"r²SCAN": 3.01, "PBEsol": 3.24, "RPBE": 2.8}, "easiest_direction_less_the_perfect_crystal_eV": {"r²SCAN": -0.47, "PBEsol": -0.55, "RPBE": -0.43}, "agreement": "The methods agree on the sign. In r²SCAN, PBEsol and RPBE the activation energy is lower along the boundary. They span 0.12 eV, or 22% of the largest.", "with_the_segregation_energy_counted": {"about": "That difference plus the segregation energy is the change in the activation energy of the flux of Si, while it's dilute and in equilibrium with the perfect crystal. A strongly bound one soon fills its sites, and then gains less.", "easiest_direction_less_the_perfect_crystal_eV": {"r²SCAN": -1.31, "PBEsol": -1.39, "RPBE": -1.21}, "agreement": "The methods agree on the sign. In r²SCAN, PBEsol and RPBE that flux has a lower activation energy along the boundary. They span 0.18 eV, or 13% of the largest."}, "log10_rates": {"about": "The common logarithm of (kT/h) exp(−E/kT), per second, with that activation energy as E. The prefactor is assumed, and entropies and correlation are left out, so it may be off by a few powers of ten.", "at_100_C": {"easiest direction": {"r²SCAN": -39.1, "PBEsol": -42.1, "RPBE": -35.6, "spread": 6.5}, "perfect crystal": {"r²SCAN": -45.5, "PBEsol": -49.5, "RPBE": -41.3, "spread": 8.2}}, "at_400_C": {"easiest direction": {"r²SCAN": -15.7, "PBEsol": -17.3, "RPBE": -13.7, "spread": 3.6}, "perfect crystal": {"r²SCAN": -19.2, "PBEsol": -21.4, "RPBE": -16.9, "spread": 4.5}}}}, "structures": {"of": "Si in place of Ru, with one Ru vacancy, at the boundary, relaxed in r²SCAN", "cell_A": [[6.7603, -4.8633, 0.0], [6.7603, 4.8633, 0.0], [0.0, 0.0, 28.8611]], "boundary_at_z_A": 14.43, "symbols": "Ru Ru Ru Ru Ru Ru Ru Ru Ru Ru Ru Ru Ru Ru Ru Ru Ru Ru Ru Ru Ru Ru Ru Ru Ru Ru Ru Ru Ru Ru Ru Ru Ru Ru Ru Ru Ru Ru Ru Ru Ru Ru Ru Ru Ru Ru Ru Ru Ru Ru Ru Ru Ru Ru Ru Ru Ru Ru Ru Ru Ru Ru Ru Ru Ru Ru Ru Ru Ru Ru Ru Ru Ru Ru Ru Ru Ru Ru Ru Ru Ru Ru Ru Ru Ru Ru Ru Ru Ru Ru Ru Ru Ru Ru Ru Ru Ru Ru Ru Ru Ru Ru Ru Ru Ru Ru Ru Ru Ru Ru Ru Ru Ru Ru Ru Ru Ru Ru Ru Ru Ru Ru Ru Ru Ru Ru Ru Ru Ru Ru Ru Ru Ru Ru Ru Ru Ru Ru Si", "lowest_form_A": [[2.03, 2.2, 0.0], [0.68, 4.43, 0.0], [0.68, 0.77, 1.88], [0.68, 0.77, 26.98], [4.73, 2.2, 0.0], [3.38, 4.43, 0.0], [3.38, 0.77, 1.88], [3.38, 0.77, 26.98], [7.44, 2.2, 0.0], [6.08, 4.43, 0.0], [6.08, 0.77, 1.88], [6.08, 0.77, 26.98], [10.14, 2.2, 0.0], [8.79, 4.43, 0.0], [8.79, 0.77, 1.88], [8.79, 0.77, 26.98], [12.84, 2.2, 0.0], [11.49, 4.43, 0.0], [11.49, 0.77, 1.88], [11.49, 0.77, 26.98], [0.67, 3.35, 2.29], [2.03, 1.85, 3.99], [-0.68, 4.47, 4.31], [0.67, 2.98, 6.04], [2.02, 0.74, 6.38], [-0.68, 4.11, 8.1], [0.67, 1.87, 8.45], [2.03, 0.39, 10.17], [-0.7, 3.01, 10.51], [0.69, 1.5, 12.24], [0.67, 4.08, 12.56], [-0.66, 2.67, 14.43], [0.67, 4.08, 16.3], [0.68, 1.5, 16.62], [-0.7, 3.01, 18.35], [2.03, 0.39, 18.69], [0.67, 1.87, 20.42], [-0.68, 4.11, 20.76], [2.02, 0.74, 22.48], [0.67, 2.98, 22.82], [-0.68, 4.47, 24.55], [2.03, 1.85, 24.88], [0.68, 3.35, 26.58], [3.38, 3.35, 2.29], [4.73, 1.85, 3.99], [2.03, 4.47, 4.31], [3.38, 2.98, 6.04], [4.73, 0.74, 6.38], [2.03, 4.11, 8.09], [3.38, 1.86, 8.44], [4.72, 0.38, 10.16], [2.03, 2.98, 10.5], [3.39, 1.5, 12.27], [3.37, 4.08, 12.56], [2.06, 2.65, 14.43], [3.37, 4.08, 16.3], [3.39, 1.5, 16.59], [2.03, 2.98, 18.36], [4.72, 0.38, 18.7], [3.38, 1.86, 20.42], [2.03, 4.11, 20.77], [4.73, 0.74, 22.48], [3.38, 2.98, 22.82], [2.03, 4.47, 24.55], [4.73, 1.85, 24.87], [3.38, 3.34, 26.57], [6.08, 3.34, 2.28], [7.44, 1.86, 3.99], [4.73, 4.47, 4.31], [6.08, 2.98, 6.04], [7.43, 0.74, 6.39], [4.73, 4.11, 8.1], [6.08, 1.87, 8.44], [7.44, 0.38, 10.16], [4.73, 2.99, 10.51], [6.08, 1.5, 12.18], [6.05, 4.09, 12.54], [4.66, 2.65, 14.43], [6.05, 0.42, 14.43], [6.05, 4.09, 16.32], [6.08, 1.5, 16.69], [4.73, 2.99, 18.35], [7.44, 0.38, 18.7], [6.08, 1.87, 20.42], [4.73, 4.11, 20.76], [7.44, 0.74, 22.47], [6.08, 2.98, 22.82], [4.73, 4.47, 24.55], [7.44, 1.86, 24.87], [6.08, 3.34, 26.58], [8.79, 3.34, 2.28], [10.14, 1.86, 3.99], [7.44, 4.47, 4.31], [8.79, 2.98, 6.03], [10.14, 0.74, 6.39], [7.44, 4.12, 8.1], [8.79, 1.87, 8.43], [10.14, 0.38, 10.15], [7.45, 3.0, 10.51], [8.79, 1.5, 12.18], [8.81, 4.1, 12.58], [7.45, 2.66, 14.43], [8.77, 0.4, 14.43], [8.81, 4.1, 16.28], [8.79, 1.5, 16.68], [7.45, 3.0, 18.35], [10.14, 0.38, 18.71], [8.79, 1.87, 20.43], [7.44, 4.12, 20.76], [10.14, 0.74, 22.47], [8.79, 2.98, 22.83], [7.44, 4.47, 24.55], [10.14, 1.86, 24.87], [8.79, 3.34, 26.58], [11.49, 3.34, 2.28], [12.84, 1.85, 3.99], [10.14, 4.47, 4.31], [11.49, 2.98, 6.04], [12.84, 0.74, 6.38], [10.14, 4.12, 8.09], [11.49, 1.87, 8.44], [12.84, 0.38, 10.17], [10.12, 3.0, 10.49], [11.48, 1.5, 12.17], [11.48, 4.1, 12.56], [10.14, 2.65, 14.43], [11.5, 0.4, 14.43], [11.48, 4.1, 16.3], [11.48, 1.5, 16.69], [10.12, 3.0, 18.37], [12.84, 0.38, 18.69], [11.49, 1.87, 20.42], [10.14, 4.12, 20.77], [12.84, 0.74, 22.48], [11.49, 2.98, 22.82], [10.14, 4.47, 24.55], [12.84, 1.85, 24.87], [11.49, 3.34, 26.58], [0.66, 0.38, 14.43]], "top_of_the_easiest_route_A": [[2.03, 2.2, 0.0], [0.68, 4.43, 0.0], [0.68, 0.77, 1.88], [0.68, 0.77, 26.98], [4.73, 2.2, 0.0], [3.38, 4.43, 0.0], [3.38, 0.77, 1.88], [3.38, 0.77, 26.98], [7.44, 2.2, 0.0], [6.08, 4.43, 0.0], [6.08, 0.77, 1.88], [6.08, 0.77, 26.98], [10.14, 2.2, 0.0], [8.79, 4.43, 0.0], [8.79, 0.77, 1.88], [8.79, 0.77, 26.98], [12.84, 2.2, 0.0], [11.49, 4.43, 0.0], [11.49, 0.77, 1.88], [11.49, 0.77, 26.98], [0.67, 3.34, 2.28], [2.02, 1.85, 3.98], [-0.68, 4.47, 4.3], [0.67, 2.98, 6.03], [2.02, 0.74, 6.37], [-0.69, 4.09, 8.07], [0.65, 1.85, 8.44], [2.0, 0.37, 10.17], [-0.69, 2.99, 10.48], [0.66, 1.5, 12.21], [0.71, 4.02, 12.58], [-0.63, 2.69, 14.39], [0.68, 4.11, 16.27], [0.7, 1.53, 16.65], [-0.66, 2.99, 18.37], [2.04, 0.39, 18.72], [0.69, 1.88, 20.43], [-0.66, 4.12, 20.78], [2.04, 0.75, 22.49], [0.69, 2.99, 22.84], [-0.67, 4.47, 24.56], [2.03, 1.86, 24.88], [0.68, 3.35, 26.58], [3.37, 3.34, 2.28], [4.72, 1.85, 3.98], [2.02, 4.47, 4.3], [3.37, 2.98, 6.03], [4.72, 0.74, 6.37], [1.99, 4.11, 8.11], [3.36, 1.87, 8.42], [4.72, 0.36, 10.13], [2.0, 2.98, 10.48], [3.42, 1.5, 12.14], [3.44, 4.06, 12.54], [2.01, 2.65, 14.44], [3.38, 0.39, 14.42], [3.4, 4.13, 16.33], [3.4, 1.5, 16.72], [2.04, 3.01, 18.38], [4.75, 0.38, 18.72], [3.39, 1.88, 20.44], [2.04, 4.12, 20.78], [4.74, 0.75, 22.49], [3.39, 2.99, 22.83], [2.04, 4.47, 24.56], [4.74, 1.86, 24.88], [3.38, 3.34, 26.58], [6.08, 3.34, 2.28], [7.43, 1.85, 3.98], [4.72, 4.47, 4.3], [6.07, 2.99, 6.02], [7.42, 0.74, 6.37], [4.72, 4.11, 8.06], [6.07, 1.85, 8.43], [7.41, 0.37, 10.15], [4.69, 3.01, 10.4], [5.98, 2.81, 12.52], [4.69, 2.64, 14.65], [6.08, 0.52, 14.26], [6.1, 4.1, 16.34], [6.11, 1.5, 16.68], [4.76, 3.01, 18.39], [7.45, 0.38, 18.72], [6.1, 1.87, 20.44], [4.75, 4.12, 20.78], [7.45, 0.75, 22.49], [6.09, 2.99, 22.84], [4.74, 4.47, 24.56], [7.44, 1.86, 24.88], [6.09, 3.34, 26.58], [8.78, 3.34, 2.28], [10.14, 1.85, 3.98], [7.43, 4.47, 4.3], [8.78, 2.98, 6.03], [10.12, 0.74, 6.38], [7.42, 4.11, 8.06], [8.76, 1.87, 8.43], [10.12, 0.37, 10.15], [7.42, 3.01, 10.43], [8.72, 1.51, 12.16], [8.74, 4.05, 12.57], [7.52, 2.64, 14.56], [8.83, 0.4, 14.41], [8.84, 4.1, 16.35], [8.8, 1.5, 16.69], [7.45, 3.0, 18.39], [10.16, 0.38, 18.71], [8.8, 1.87, 20.44], [7.45, 4.12, 20.79], [10.15, 0.75, 22.49], [8.8, 2.99, 22.84], [7.44, 4.47, 24.56], [10.15, 1.86, 24.88], [8.79, 3.34, 26.58], [11.49, 3.34, 2.28], [12.84, 1.85, 3.98], [10.13, 4.47, 4.3], [11.48, 2.98, 6.03], [12.83, 0.74, 6.37], [10.14, 4.11, 8.11], [11.48, 1.86, 8.43], [12.82, 0.37, 10.19], [10.11, 3.0, 10.48], [11.47, 1.51, 12.12], [11.46, 4.04, 12.56], [10.18, 2.63, 14.45], [11.64, 0.34, 14.33], [11.52, 4.13, 16.29], [11.51, 1.51, 16.65], [10.16, 3.01, 18.37], [12.86, 0.39, 18.72], [11.51, 1.88, 20.44], [10.15, 4.12, 20.77], [12.86, 0.75, 22.49], [11.5, 2.99, 22.84], [10.15, 4.47, 24.56], [12.85, 1.86, 24.88], [11.5, 3.34, 26.58], [0.71, 0.36, 14.43]]}, "run_times": ["search for forms and paths on the learned potential PET-MAD, 23 runs (95 to 141 atoms): 2 to 2,188 s each on 8 vCPUs (AMD EPYC, Intel Xeon).", "search for forms and paths on the learned potential PET-MAD, 2 runs (139 to 141 atoms): 606 to 4,209 s each on 16 vCPUs (Intel Xeon).", "r²SCAN relaxations of forms, paths and saddles in the DFT code, 45 runs (95 to 141 atoms): 190 to 4,359 s each on 8 vCPUs (AMD EPYC, AMD EPYC 9755, Intel Xeon 6975P-C).", "r²SCAN single point, with a search for lower electronic states, in the DFT code, 16 runs (139 to 141 atoms): 46 to 72 s each on one H100.", "PBEsol stresses of the perfect crystal, for its lattice, in the DFT code (2 atoms): 13 s on 16 vCPUs (AMD EPYC).", "PBEsol single point, with a search for lower electronic states, in the DFT code, 7 runs (139 to 141 atoms): 22 to 38 s each on one H100.", "RPBE stresses of the perfect crystal, for its lattice, in the DFT code (2 atoms): 13 s on 16 vCPUs (AMD EPYC).", "RPBE single point, with a search for lower electronic states, in the DFT code, 7 runs (139 to 141 atoms): 23 to 28 s each on one H100.", "r²SCAN relaxations of forms, paths and saddles in the DFT code, in which at least one calculation stopped for want of memory, 14 runs: 354 to 4,075 s each on 8 vCPUs (AMD EPYC, AMD EPYC 9755).", "r²SCAN relaxations of forms, paths and saddles in the DFT code, 14 runs (139 to 141 atoms): 527 to 4,166 s each on 16 vCPUs (AMD EPYC 9755, Intel Xeon 6975P-C, Intel Xeon Platinum 8259CL, Intel Xeon Platinum 8375C, Intel Xeon Platinum 8488C).", "r²SCAN single point, with a search for lower electronic states, in the DFT code (140 atoms): 725 s on 16 vCPUs (AMD EPYC).", "PBEsol single point, with a search for lower electronic states, in the DFT code (140 atoms): 348 s on 16 vCPUs (AMD EPYC).", "RPBE single point, with a search for lower electronic states, in the DFT code (140 atoms): 343 s on 16 vCPUs (AMD EPYC).", "r²SCAN single point, with a search for lower electronic states, in the DFT code, 6 runs (95 to 96 atoms): 676 to 1,198 s each on 8 vCPUs (AMD EPYC, AMD EPYC 9755, Intel Xeon 6975P-C).", "PBEsol single point, with a search for lower electronic states, in the DFT code, 4 runs (95 to 96 atoms): 238 to 404 s each on 8 vCPUs (AMD EPYC, AMD EPYC 9755).", "RPBE single point, with a search for lower electronic states, in the DFT code, 4 runs (95 to 96 atoms): 251 to 828 s each on 8 vCPUs (AMD EPYC, AMD EPYC 9755, Intel Xeon Platinum 8488C)."]}